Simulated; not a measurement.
{"step": "HI* + F* → HF* + I*", "covered_by": "F*, 12 in the cell, or 11.8 a nm²", "face": "Ru(0001)", "about": "Part of a network of reactions for the thermal atomic layer deposition of Ru on itself. The slab was cut from the crystal at rev-vdW-DF2's lattice (a = 2.711, c = 4.276 Å), and is 6.4 Å thick, with its lowest 50% of atoms held. In rev-vdW-DF2's tests of this slab with Cl, CO and an adatom, a finer k-mesh than the energies' moved an energy of adsorption by up to 0.01 eV (0.5%), a wider cell (where the site was the same) by 0.01 eV (0.6%), and more held layers by 0.07 eV (3.3%), where the percentages are of those energies' mean size.", "method": "Plane-wave PAW DFT in our DFT code. rev-vdW-DF2 made the structures and vibrations, from starts that learned potentials proposed, and r²SCAN+rVV10, optB88-vdW and RPBE are single points on those structures. optB88-vdW is close kin to rev-vdW-DF2, so their agreement shows little. RPBE has no dispersion, so it binds large fragments too weakly, to the slab and to each other. A star marks what is adsorbed. Energies are electronic, with no zero-point energy unless they say so. PET-MAD ran with D3 dispersion. The slab is Ru64, with its lowest 32 atoms held, in a cell of 1.02 nm² by 22.5 Å, with a dipole correction. Its k-mesh is 2×2 shifted for structures and 3×3 shifted for energies, which are extrapolated from a Gaussian smearing of 0.2 eV. Each energy had a search for lower electronic states. rev-vdW-DF2's also tested for a magnet, and the other methods have spin only where it found one. In a bond or a structure the slab's atoms are marked (s) and the layer's (l), and z is from the slab's highest atom under the layer alone. Atoms count as bonded within 1.22 times the sum of their covalent radii plus 0.1 Å, and hollows of different stacking aren't told apart. Wavenumbers are with the slab held still, so by the reduced mass the stretch of a bond to one of its atoms is too low, by up to about half where that atom is much the lighter. The layer is held still too, so the stretch of a heavy atom's bond to one of its light atoms can be several times too low. The layer's copies are spectators, and whatever the equation names is added to them. Every structure has that same count, which stay whole on the slab but are arranged anew, and its energy is taken against the layer alone, as its own search arranged it, which needn't be the lowest way. What is added can squeeze the spectators into the rest of a small cell, which can cost more than on a wide face at this coverage. Only a metal atom that is added, bare or in a complex, may bond to spectators, and not if one of its ligands is their like. Any other bond to one counts as another species, and so as another step. Whether such a layer would form, or last at a process's temperature, isn't tested here. Each reactant and product is at its lowest found, in a cell of its own with the whole layer.", "the_layer_alone_in_rev-vdW-DF2": {"copies_by_their_bonds": {"F to 3 Ru": 8, "F to 1 Ru": 4}}, "search": "The learned potential PET-MAD began 18 scans and 40 guesses with the bonds half made, tried tops in 96 further arrangements of the spectators, and refined the lowest. DFT tried 2 of its lowest paths, and a lower one may exist. Moves between sites, of the spectators too, are taken to be faster than the step.", "known_errors": ["Against 15 barriers of small molecules on Ru, Rh, Ir and NiAl, derived from measurements (three are those of functionals that match molecular beams, one of them RPBE), the mean absolute error was 0.41 eV (46% of the mean size) in rev-vdW-DF2, 0.50 (55%) in r²SCAN+rVV10, 0.35 (39%) in optB88-vdW and 0.16 (18%) in RPBE. On average rev-vdW-DF2 put the 7 from the gas 0.56 eV (77%) too low, the 5 splittings on the surface 0.29 eV (31%) too low and the 3 recombinations 0.28 eV (22%) too high. In rev-vdW-DF2, 29 differences between them of over 0.2 eV (0.87 on average) were 58% off, and 86% had the right sign. So rev-vdW-DF2 missed our pass mark (0.2 eV and 25%, with differences under 50% off and 85% right in sign). RPBE met it. Trends between faces are barely tested. No measured case had a halogen, a precursor or a large ligand, or was on Mo or a silicide.", "That check is of clean faces. Among spectators only two values were checked, water's binding among O on Ru and CO's barrier to burning among O on Rh (with 0.44 of a layer, against the measured 0.5), and the mean absolute error was 0.18 eV (20% of the mean size) in rev-vdW-DF2, 0.33 (37%) in r²SCAN+rVV10, 0.18 (21%) in optB88-vdW and 0.27 (30%) in RPBE. These are too few for a pass.", "A lower arrangement may exist. A fragment that is no step's reactant has seldom had such a start.", "Of 161 random states and tops on covered faces, a search twice as long from another seed found one lower by over 0.1 eV for 29 (18%), by 1.12 eV at most, and only a higher one for 25. It found one for 1 of the 2 that had none.", "In 14 random cases with no spin in the narrower cells, VASP's r²SCAN+rVV10 gave the saddles' heights over their two ends within 0.008 eV of this program's on average (1.0% of their mean size), and 0.04 eV at worst."], "outcome": "On the lowest proposed path DFT found no saddle, and its start relaxed straight to the products. The top is no stationary point: DFT relaxed it with its reacting coordinates held where PET-MAD's path was highest, and with springs on any other bond within the adsorbate that was about to part.", "top_above_the_reactants_eV": {"covered": {"r²SCAN+rVV10": 0.23, "optB88-vdW": 0.35, "RPBE": 0.6}, "clean": {"rev-vdW-DF2": -0.18, "r²SCAN+rVV10": -0.2, "optB88-vdW": -0.14, "RPBE": -0.08}}, "top_above_the_products_eV": {"covered": {"r²SCAN+rVV10": 2.27, "optB88-vdW": 2.26, "RPBE": 2.59}, "clean": {"rev-vdW-DF2": 1.45, "r²SCAN+rVV10": 1.49, "optB88-vdW": 1.4, "RPBE": 1.58}}, "reaction_energy_eV": {"covered": {"rev-vdW-DF2": -2.02, "r²SCAN+rVV10": -2.04, "optB88-vdW": -1.91, "RPBE": -1.98, "range": "0.13 eV, 7% of their mean size (0.13 eV without RPBE)", "signs": "agree"}, "clean": {"rev-vdW-DF2": -1.63, "r²SCAN+rVV10": -1.69, "optB88-vdW": -1.54, "RPBE": -1.67}}, "rates": {"about": "By transition-state theory, at kT/h over the highest in free energy of the top and the two sides, with no tunnelling, diffusion or count of equivalent paths. Where two fragments meet, a constant is per site, and is to be multiplied by both coverages. The adsorbate's atoms vibrate harmonically on a rigid slab, with imaginary modes and those under 50 cm⁻¹ raised to that, which understates the entropy of what is loosely bound. They leave out the layer's own vibrations and the entropy of its arrangements.", "°C": [200, 300, 400], "forward": {"rev-vdW-DF2_zero_point_change_to_the_top_eV": -0.01, "rev-vdW-DF2_prefactor_over_the_top_at_300_°C_per_s": "1.6e+12", "log10_rate_constant_per_s": {"rev-vdW-DF2": [8.1, 8.8, 9.3], "r²SCAN+rVV10": [9.9, 10.3, 10.6], "optB88-vdW": [8.6, 9.2, 9.7], "RPBE": [5.9, 7.0, 7.8], "range": [4.0, 3.3, 2.8], "range_without_RPBE": [1.8, 1.5, 1.3]}}, "backward": {"rev-vdW-DF2_zero_point_change_to_the_top_eV": -0.08, "rev-vdW-DF2_prefactor_over_the_top_at_300_°C_per_s": "1.4e+13", "log10_rate_constant_per_s": {"rev-vdW-DF2": [-11.7, -7.3, -4.2], "r²SCAN+rVV10": [-10.2, -6.1, -3.1], "optB88-vdW": [-10.1, -6.0, -3.1], "RPBE": [-13.6, -8.9, -5.5], "range": [3.5, 2.9, 2.4], "range_without_RPBE": [1.6, 1.3, 1.1]}}}, "in_rev-vdW-DF2": {"apart": {"HI*": "I to 1 Ru", "F*": "F to 3 Ru", "HF*": "F to 1 Ru", "I*": "I to 3 Ru"}, "along_the_path": {"top": {"eV_against_the_top_on_the_structures_mesh": 0.0, "parting_I1–H2_Å": 1.66, "forming_H2–F3_Å": 1.7, "bonded": "I to 1 Ru; F to 1 Ru"}, "after": {"eV_against_the_top_on_the_structures_mesh": -1.56, "parting_I1–H2_Å": 3.3, "forming_H2–F3_Å": 0.94, "bonded": "I to 3 Ru"}}, "at_the_top": {"bonds_to_the_slab_Å": {"I1–Ru(s)": [2.71], "F3–Ru(s)": [2.02]}, "own_bonds_Å": {"I1–H2": 1.66}, "bader_charge_e": -0.15, "bader_charges_e": {"I1": 0.34, "H2": 0.11, "F3": -0.6}, "work_function_eV": {"the_layer_alone": 7.5, "with_it": 6.85}, "wavenumbers_cm-1": "15i 55 87 114 207 362 382 550 1884", "to_the_nearest_spectators_Å": ["F3–F(l) 2.54", "F3–F(l) 2.81", "I1–F(l) 2.92"], "structure_Å": "I1 0.00 0.00 2.68; H2 1.58 -0.52 2.70; F3 3.02 -0.77 1.84; Ru(s) -0.12 0.06 -0.02; Ru(s) 2.60 0.00 0.01; F(l) 2.31 -3.19 1.55; F(l) 5.79 -1.16 1.60; F(l) -2.81 0.12 1.89"}}, "notes": ["HF* is bound differently on the clean face (no bond to the slab), so the two faces' values are of unlike states.", "Where a top lies below the reactants or the products, the barrier is only the rise to the higher of those."], "doubts": ["Some of these results are doubtful; see the notes after them."], "notes_on_the_results": {"doubts": ["In rev-vdW-DF2 2 of 3 starts of HI* on the clean face didn't stay as they were. The lowest of those became H* + I*, 2.30 eV below the given state, which may be short-lived.", "In rev-vdW-DF2 1 of 6 starts of HF* didn't stay as they were. The lowest of those bonded to a spectator, or changed or pushed off one, 0.31 eV above the given state."]}, "run_times": ["a search for a fragment's layers with the learned potential PET-MAD (88 atoms): 1,569 s on 16 vCPUs (AMD EPYC).", "anneals by molecular dynamics, and relaxations with a learned potential, and not DFT (76 atoms): 120 s on one shared H100.", "relaxations with a learned potential, and not DFT (76 atoms): 2 s on one shared H100.", "rev-vdW-DF2 relaxation of a slab in our DFT code, 4 runs (76 atoms): 44 to 110 s each on 16 vCPUs (AMD EPYC).", "rev-vdW-DF2 single point on a slab in our DFT code, with a search for lower electronic states, 3 runs (76 to 79 atoms): 32 to 531 s each on 16 vCPUs (AMD EPYC, Intel Xeon).", "a search for a fragment's poses with the learned potential PET-MAD (66 atoms): 152 s on 16 vCPUs (AMD EPYC).", "a search for a step's saddles with the learned potential PET-MAD, 2 runs (67 to 79 atoms): 1,589 to 3,385 s each on 16 vCPUs (AMD EPYC, Intel Xeon).", "a search for a fragment's poses among spectators with the learned potential PET-MAD (78 atoms): 283 s on 16 vCPUs (AMD EPYC).", "rev-vdW-DF2 search for a saddle and its ends in our DFT code, with the learned potential PET-MAD choosing the steps (79 atoms): 2,290 s on 16 vCPUs (Intel Xeon).", "r²SCAN+rVV10 single point on a slab in our DFT code, with a search for lower electronic states, 2 runs (76 to 79 atoms): 122 to 147 s each on 16 vCPUs (AMD EPYC, Intel Xeon).", "optB88-vdW single point on a slab in our DFT code, with a search for lower electronic states, 2 runs (76 to 79 atoms): 39 to 49 s each on 16 vCPUs (AMD EPYC).", "RPBE single point on a slab in our DFT code, with a search for lower electronic states, 2 runs (76 to 79 atoms): 35 to 82 s each on 16 vCPUs (AMD EPYC, Intel Xeon).", "rev-vdW-DF2 force constants of an adsorbate by finite differences in our DFT code (79 atoms): 234 s on 16 vCPUs (AMD EPYC)."]}